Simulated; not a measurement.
{"formula": "Y2Ga5Al", "space_group": "I4/mmm", "property": "electric field gradients and quadrupole couplings", "method": {"name": "r²SCAN", "program": "dft", "known_error": "In our tests on 74 crystals, 83 quadrupole couplings of various elements lay typically 10% from the measured ones, and within 25% four times in five, though small ones can be far off."}, "notes": ["The gradients are for atoms at rest. Vzz is the tensor's principal value of largest size. A coupling is the size of eQVzz/h, for the isotope's tabulated quadrupole moment Q (Stone, IAEA, INDC(NDS)-0833, 2021). A site's number counts its element's sites in the structure's order."], "caution": "Some of these results are doubtful; see the notes after them.", "structure": {"cell": {"a": 6.036, "c": 8.398}, "sites": [["Y", "4c", 0, 0.5, 0], ["Ga", "2a", 0, 0, 0], ["Ga", "8f", 0.25, 0.25, 0.25], ["Al", "2b", 0, 0, 0.5]], "relaxed_in": "r²SCAN", "starting_structure": "a calculated one from the Alexandria database"}, "values": {"sites": {"Y": {"Vzz_1e21_V_per_m2": -0.7, "asymmetry": 0.3}, "Ga1": {"Vzz_1e21_V_per_m2": 6.61, "asymmetry": 0.0, "isotope": "69Ga", "quadrupole_coupling_size_MHz": 27.3, "highest_NQR_line_MHz": 13.7}, "Ga2": {"Vzz_1e21_V_per_m2": 7.26, "asymmetry": 0.25, "isotope": "69Ga", "quadrupole_coupling_size_MHz": 30.0, "highest_NQR_line_MHz": 15.2}, "Al": {"Vzz_1e21_V_per_m2": 2.4, "asymmetry": 0.0, "Vzz_axis": "along c", "isotope": "27Al", "quadrupole_coupling_size_MHz": 8.51, "highest_NQR_line_MHz": 2.55}}}, "ground_state": {"method": "r²SCAN", "program": "dft", "energy_above_hull_meV_per_atom": 71, "magnetic_order": "none"}, "notes_on_the_results": {"notes": ["By Löwdin's projections, Al's p orbital along the axis of Vzz holds 0.55 electrons, and the two across it 0.70 each on average. These counts move charge from anions to cations, so they compare only between sites with like neighbours, and to about 0.03 electron. In our tests an imbalance of under 0.2 electron followed the gradient poorly.", "At Y, Ga1 and Ga2, a coarser mesh of k-points may change the gradient by up to a quarter, or by 0.04 × 10²¹ V/m² where it is small."]}, "run_times": {"this_property": ["r²SCAN single point with electric field gradients (8 atoms, 14×14×14 k-mesh): 15 s on 16 vCPUs (AMD EPYC).", "r²SCAN single point with electric field gradients (8 atoms, 11×11×11 k-mesh): 20 s on 4 vCPUs (AMD EPYC).", "r²SCAN single point (8 atoms, 600 k-points): 13 s on 4 vCPUs (AMD EPYC).", "Together these used 6.2 vCPU-minutes."]}}